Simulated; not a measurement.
{"step": "Zr(MeCp)(CH3)* → Zr(CH3)* + (MeCp)*", "abbreviations": {"MeCp": "methylcyclopentadienyl, C6H7"}, "face": "ZrSi₂(021)", "about": "Part of a network of reactions for the thermal atomic layer deposition of ZrSi2 on itself. The slab was cut from the crystal at rev-vdW-DF2's lattice (a = 3.698, b = 14.789, c = 3.674 Å), and is 8.9 Å thick, with its lowest 56% of atoms held and Si outermost. In rev-vdW-DF2 it had the lowest surface energy, by only 2.8%, of 36 endings of 9 low-index faces that aren't polar, each in its smallest cell, at chemical potentials midway between those of the film's equilibria with its two neighbouring solids. In rev-vdW-DF2's tests of this slab with Cl, CO and an adatom, a finer k-mesh than the energies' moved an energy of adsorption by up to 0.02 eV (1.3%), a wider cell (where the site was the same) by 0.03 eV (2.3%), and more held layers by 0.10 eV (7.1%), where the percentages are of those energies' mean size. By rev-vdW-DF2's static energies this ending would take up more Si even at the film's Si-poor limit, so a lone fragment here binds to a face that would probably be partly covered.", "method": "Plane-wave PAW DFT in our DFT code. rev-vdW-DF2 made the structures and vibrations, from starts that learned potentials proposed, and r²SCAN+rVV10, optB88-vdW and RPBE are single points on those structures. optB88-vdW is close kin to rev-vdW-DF2, so their agreement shows little, and RPBE has no dispersion, so it binds large fragments too weakly. A star marks what is adsorbed. Each fragment is alone in its cell on a clean face, where a film that grows is crowded and rough. Energies are electronic, with no zero-point energy unless they say so. The slab is Zr18Si36, with its lowest 30 atoms held, in a cell of 0.92 nm² by 27.5 Å, with a dipole correction. Its k-mesh is 2×2 shifted for structures and 3×3 for energies, which are extrapolated from a Gaussian smearing of 0.2 eV. Each energy had a search for lower electronic states. rev-vdW-DF2's also tested for a magnet, and the other methods have spin only where it found one. Wavenumbers are with the slab held still, so by the reduced mass the stretch of a bond to one of its atoms is too low, by up to about half where that atom is much the lighter. Reactants and products are each at their lowest found, and apart, from runs that aren't among those timed here. Atoms count as bonded within 1.22 times the sum of their covalent radii plus 0.1 Å, and hollows of different stacking aren't told apart.", "search": "The learned potential PET-MAD began 64 scans, and refined the lowest, which it also tried at 24 other places. Another learned potential climbed from 32 copies of the lowest tops. DFT tried 3 of the lowest paths, and a lower one may exist. Moves between sites and conformers are taken to be faster than the step. One calculator jumped between all these structures, which is the likely cause of any warning on its trajectory's energy.", "known_errors": ["Against 15 barriers of small molecules on Ru, Rh, Ir and NiAl, derived from measurements (three are those of functionals that match molecular beams, one of them RPBE), the mean absolute error was 0.41 eV (46% of the mean size) in rev-vdW-DF2, 0.50 (55%) in r²SCAN+rVV10, 0.35 (39%) in optB88-vdW and 0.16 (18%) in RPBE. On average rev-vdW-DF2 put the 7 from the gas 0.56 eV (77%) too low, the 5 splittings on the surface 0.29 eV (31%) too low and the 3 recombinations 0.28 eV (22%) too high. In rev-vdW-DF2, 29 differences between them of over 0.2 eV (0.87 on average) were 58% off, and 86% had the right sign. So rev-vdW-DF2 missed our pass mark (0.2 eV and 25%, with differences under 50% off and 85% right in sign). RPBE met it. Trends between faces are barely tested. No measured case had a halogen, a precursor or a large ligand, or was on Mo or a silicide.", "In all 26 whole reactions that were checked against tabulated enthalpies (of metal halides, carbonyls and RuO₄), all four methods put the way from the gaseous precursor to the film too far uphill, by a mean 1.6 to 1.9 eV a molecule (47% to 57% of the mean size). Their spread doesn't show this error, and how it's shared among the steps is unknown.", "A random 162 steps were searched again on PET-MAD alone, about three times as hard and from another seed. In rev-vdW-DF2 its top was over 0.1 eV lower (about 14% of a typical barrier) in 24, and that much higher in 11. Only 10 of the lower ones were converged saddles that lead to the products, and those were at most 0.5 eV lower.", "As a test of the program alone, VASP made r²SCAN+rVV10 single points on the same structures for 1099 steps of smaller fragments without spin. Its barriers differed from our DFT code's by a mean 0.004 eV (0.6% of their mean size), and by at most 0.03."], "outcome": "In DFT a rough band between a minimum of the reactants and one of the products showed no saddle above both, so the top is the highest minimum on it.", "top_above_the_reactants_eV": {"rev-vdW-DF2": 1.83, "r²SCAN+rVV10": 1.96, "optB88-vdW": 1.76, "RPBE": 1.66, "range": "0.30 eV, 17% of their mean size (0.20 eV without RPBE)"}, "reaction_energy_eV": {"rev-vdW-DF2": 1.19, "r²SCAN+rVV10": 1.21, "optB88-vdW": 1.16, "RPBE": 1.09, "range": "0.12 eV, 10% of their mean size (0.05 eV without RPBE)", "signs": "agree"}, "rates": {"about": "By transition-state theory, at kT/h over the highest in free energy of the top and the two sides, with no tunnelling, diffusion or count of equivalent paths. Where two fragments meet, a constant is per site, and is to be multiplied by both coverages. The adsorbate's atoms vibrate harmonically on a rigid slab, with imaginary modes and those under 50 cm⁻¹ raised to that, which understates the entropy of what is loosely bound.", "°C": [200, 300, 400], "forward": {"rev-vdW-DF2_zero_point_change_to_the_top_eV": -0.1, "rev-vdW-DF2_prefactor_over_the_top_at_300_°C_per_s": "5.6e+14", "log10_rate_constant_per_s": {"rev-vdW-DF2": [-3.8, -0.4, 2.0], "r²SCAN+rVV10": [-5.2, -1.6, 1.0], "optB88-vdW": [-3.1, 0.1, 2.5], "RPBE": [-2.0, 1.1, 3.3], "range": [3.2, 2.7, 2.3], "range_without_RPBE": [2.1, 1.7, 1.5]}}, "backward": {"rev-vdW-DF2_zero_point_change_to_the_top_eV": -0.01, "rev-vdW-DF2_prefactor_over_the_top_at_300_°C_per_s": "1.8e+13", "log10_rate_constant_per_s": {"rev-vdW-DF2": [6.5, 7.7, 8.6], "r²SCAN+rVV10": [5.3, 6.8, 7.8], "optB88-vdW": [6.8, 8.0, 8.9], "RPBE": [7.2, 8.4, 9.2], "range": [1.9, 1.6, 1.4], "range_without_RPBE": [1.5, 1.2, 1.1]}}}, "in_rev-vdW-DF2": {"apart": {"Zr(MeCp)(CH3)*": "Zr to 3 Si and 3 Zr; C to 1 Zr; H to 1 Zr", "Zr(CH3)*": "Zr to 4 Si and 2 Zr", "(MeCp)*": "C to 1 Zr; C to 1 Si"}, "along_the_path": {"before": {"eV_against_the_top_on_the_structures_mesh": -1.66, "parting_Zr1–C17_Å": 2.52, "bonded": "Zr to 3 Si and 3 Zr; C to 1 Zr; H to 1 Zr"}, "top": {"eV_against_the_top_on_the_structures_mesh": 0.0, "parting_Zr1–C17_Å": 3.29, "bonded": "Zr to 4 Si and 2 Zr; C to 1 Si"}, "after": {"eV_against_the_top_on_the_structures_mesh": 0.0, "parting_Zr1–C17_Å": 3.29, "bonded": "Zr to 4 Si and 2 Zr; C to 1 Si"}}, "at_the_top": {"bonds_to_the_slab_Å": {"Zr1–Si(s)": [2.65, 2.67, 2.91, 3.13], "Zr1–Zr(s)": [3.15, 3.15], "C11–Si(s)": [2.15]}, "own_bonds_Å": {"Zr1–C2": 2.25, "C6–C10": 1.49, "C10–C11": 1.46, "C11–C13": 1.45, "C13–C15": 1.39, "C10–C17": 1.39, "C15–C17": 1.45}, "bader_charge_e": 0.47, "bader_charges_e": {"Zr1": 1.46, "C2": -0.51, "C6": 0.02, "C10": -0.03, "C11": -0.34, "C13": -0.08, "C15": -0.1, "C17": -0.11}, "work_function_eV": {"clean": 4.95, "with_it": 4.4}, "d_band_centre_of_the_bonded_atoms_when_clean_eV": 1.31, "largest_move_of_a_slab_atom_Å": 0.21, "wavenumbers_cm-1": "30 45 61 79 99 109 121 130 138 148 162 170 201 286 330 339 385 465 566 591 611 721 780 809 812 854 906 955 987 1005 1013 1064 1093 1176 1208 1296 1347 1359 1363 1368 1393 1417 1429 1496 2878 2888 2945 2958 2982 3021 3037 3076 3104 3119", "structure_Å": "Zr1 0.00 0.00 0.88; C2 0.77 -0.21 2.99; H3 0.94 0.79 3.43; H4 1.76 -0.69 2.90; H5 0.19 -0.81 3.71; C6 -2.79 -2.27 2.89; H7 -1.74 -2.23 3.20; H8 -3.36 -2.78 3.69; H9 -2.85 -2.93 2.00; C10 -3.34 -0.92 2.61; C11 -4.71 -0.66 2.15; H12 -5.53 -1.32 2.44; C13 -4.87 0.78 2.12; H14 -5.81 1.30 1.94; C15 -3.64 1.36 2.42; H16 -3.47 2.43 2.56; C17 -2.70 0.31 2.73; H18 -1.70 0.46 3.13; Si(s) 0.46 -0.26 -1.98; Zr(s) -0.09 2.43 -1.12; Zr(s) -2.24 -0.79 -1.18; Si(s) 0.05 -2.33 -0.37; Si(s) 2.19 0.87 -0.39; Si(s) -2.51 1.67 0.04; Si(s) -4.64 -1.26 0.08"}}, "notes": ["Another path has a saddle in rev-vdW-DF2, at +0.78 eV from this top."], "run_times": ["a search for a fragment's poses with the learned potential PET-MAD (72 atoms): 951 s on 16 vCPUs (Intel Xeon).", "a search for a step's saddles with the learned potential PET-MAD (72 atoms): 2,101 s on 16 vCPUs (AMD EPYC).", "rev-vdW-DF2 search for a saddle and its ends in our DFT code, with the learned potential PET-MAD choosing the steps, 2 runs (72 atoms): 476 to 1,289 s each on 16 vCPUs (AMD EPYC).", "rev-vdW-DF2 relaxation of a slab in our DFT code (54 atoms): 18 s on 16 vCPUs (AMD EPYC).", "rev-vdW-DF2 single point on a slab in our DFT code, with a search for lower electronic states, 3 runs (54 to 72 atoms): 10 to 330 s each on 16 vCPUs (AMD EPYC, Intel Xeon).", "r²SCAN+rVV10 single point on a slab in our DFT code, with a search for lower electronic states, 2 runs (54 to 72 atoms): 99 to 227 s each on 16 vCPUs (AMD EPYC, Intel Xeon).", "optB88-vdW single point on a slab in our DFT code, with a search for lower electronic states, 2 runs (54 to 72 atoms): 28 to 75 s each on 16 vCPUs (AMD EPYC, Intel Xeon).", "RPBE single point on a slab in our DFT code, with a search for lower electronic states, 2 runs (54 to 72 atoms): 38 to 42 s each on 16 vCPUs (Intel Xeon).", "searches for saddles and their ends with a learned potential, and not DFT (72 atoms): 34 s on one shared H100.", "rev-vdW-DF2 force constants of an adsorbate by finite differences in our DFT code, 3 runs (72 atoms): 259 to 823 s each on 16 vCPUs (AMD EPYC, Intel Xeon)."]}